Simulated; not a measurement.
{"formula": "Pd5InP", "space_group": "P4/mmm", "property": "band gap", "method": {"name": "HSE06, without phonons or spin–orbit coupling, but for the values that name the coupling", "program": "dft", "known_error": "In our tests HSE06 closed several narrow gaps, of up to 0.3 eV, and an optical one of 0.75 eV. A zero can also be false where the real crystal has a lower symmetry."}, "values": {"band_gap_eV": 0.0, "band_gap_with_spin_orbit_eV": 0.0}, "structure": {"cell": {"a": 3.946, "c": 6.97}, "sites": [["Pd", "1a", 0, 0, 0], ["Pd", "4i", 0, 0.5, 0.299], ["In", "1c", 0.5, 0.5, 0], ["P", "1b", 0, 0, 0.5]], "relaxed_in": "r²SCAN", "starting_structure": "a calculated one from the Materials Project"}, "ground_state": {"method": "r²SCAN", "program": "dft", "energy_above_hull_meV_per_atom": 0, "band_gap_eV": 0.0, "magnetic_order": "none"}, "notes_on_the_results": {"notes": ["When HSE06 is made self-consistent with spin–orbit coupling, there is still no gap."]}, "run_times": {"this_property": ["HSE06 single point with band energies (7 atoms, 128 k-points, bands at 5 k-points): 68 s on 16 vCPUs (AMD EPYC).", "r²SCAN+SOC single point with band energies (7 atoms, 294 k-points, with a search for the band edges): 72 s on 16 vCPUs (Intel Xeon).", "HSE06+SOC single point with band energies (7 atoms, 128 k-points, bands at 3 k-points): 2.3 min on 16 vCPUs (AMD EPYC).", "Together these used 74 vCPU-minutes."]}}